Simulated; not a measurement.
{"formula": "C12H9BrCl2N2O4", "space_group": "P-1", "property": "band gap", "method": {"name": "HSE06, without phonons or spin–orbit coupling, but for the values that name the coupling", "program": "dft", "known_error": "In our tests on crystals of molecules or rare-gas atoms, HSE06's gap was 2 to 4.6 eV narrower than our G₀W₀'s and 3.8 narrower than one measured band gap, though 0.3 above one edge of absorption."}, "notes": ["Coordinates of k are in the reciprocal axes of the conventional cell."], "structure": {"cell": {"a": 7.483, "b": 8.945, "c": 11.951, "alpha": 76.07, "beta": 77.04, "gamma": 66.21}, "sites": [["C", "2i", 0.026, 0.1621, 0.0937], ["C", "2i", 0.051, 0.0575, 0.8036], ["C", "2i", 0.0512, 0.2199, 0.7443], ["C", "2i", 0.0962, 0.9882, 0.1203], ["C", "2i", 0.1049, 0.4935, 0.2588], ["C", "2i", 0.1639, 0.7809, 0.8477], ["C", "2i", 0.308, 0.1063, 0.3665], ["C", "2i", 0.3359, 0.773, 0.5544], ["C", "2i", 0.34, 0.6644, 0.3938], ["C", "2i", 0.391, 0.8957, 0.7108], ["C", "2i", 0.4476, 0.827, 0.6097], ["C", "2i", 0.4552, 0.0635, 0.2731], ["H", "2i", 0.021, 0.5248, 0.7589], ["H", "2i", 0.1025, 0.4727, 0.3526], ["H", "2i", 0.1642, 0.0974, 0.3875], ["H", "2i", 0.2422, 0.4115, 0.2173], ["H", "2i", 0.2336, 0.7799, 0.3547], ["H", "2i", 0.2637, 0.5848, 0.4474], ["H", "2i", 0.2952, 0.2042, 0.5144], ["H", "2i", 0.4502, 0.6023, 0.3268], ["H", "2i", 0.4534, 0.008, 0.2029], ["O", "2i", 0.0973, 0.6587, 0.2079], ["O", "2i", 0.1697, 0.2454, 0.661], ["O", "2i", 0.1629, 0.7915, 0.5859], ["O", "2i", 0.4463, 0.701, 0.4628], ["N", "2i", 0.2105, 0.912, 0.7847], ["N", "2i", 0.3676, 0.1729, 0.4352], ["Br", "2i", 0.3479, 0.8554, 0.0608], ["Cl", "2i", 0.1453, 0.2828, 0.0055], ["Cl", "2i", 0.3279, 0.5834, 0.8556]], "relaxed_in": "r²SCAN+rVV10", "starting_structure": "a measured one from the Crystallography Open Database"}, "values": {"band_gap_eV": 4.08, "gap_type": "direct", "valence_top_at": "zone-boundary point k = (0.5, 0.5, 0)", "conduction_bottom_at": "zone-boundary point k = (0.5, 0.5, 0)", "least_direct_gap_eV": 4.08, "band_gap_with_spin_orbit_eV": 4.08}, "ground_state": {"method": "r²SCAN+rVV10", "program": "dft", "energy_above_hull_meV_per_atom": 327, "band_gap_eV": 3.32, "magnetic_order": "none"}, "notes_on_the_results": {"notes": ["The conduction bands are as low at a point near k = (0.37, 0.56, 0.07), to within 0.01 eV.", "Spin–orbit coupling doesn't change the gap in r²SCAN on this structure, and so is taken not to change HSE06's."]}, "run_times": {"this_property": ["HSE06 single point with band energies (60 atoms, 12 k-points, bands at 7 k-points): 1.9 min on 32 vCPUs (Intel Xeon).", "r²SCAN single point, 2 runs (60 atoms): 18 s (18 k-points) and 29 s (60 k-points) on 16 vCPUs (Intel Xeon).", "r²SCAN single point with band energies, 2 runs (60 atoms, 18 k-points): 36 s (bands at 33 k-points) and 54 s (bands at 96 k-points) on 16 vCPUs (Intel Xeon).", "r²SCAN+SOC single point with band energies (60 atoms, 18 k-points, with a search for the band edges over many further k-points): 73 s on 16 vCPUs (Intel Xeon).", "Together these used 1.9 vCPU-hours.", "Of these, the runs added for a study of the band edges with spin–orbit coupling (methods run: r²SCAN, r²SCAN+SOC) used 56 vCPU-minutes.", "A calculation may also rest on runs that weren't added for it."]}}